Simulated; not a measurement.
{"formula": "ZnMnAl4Se8", "space_group": "C2", "property": "magnetic ordering temperature, exchange couplings and magnons", "method": {"name": "r²SCAN fit to collinear orders' energies, with a classical Monte Carlo", "program": "The DFT code and UppASD 6.0.2", "known_error": "On insulators in our tests, it came within a quarter of the measured ordering temperature for 8 of 17, and was mostly too high."}, "notes": ["These values belong to the calculated collinear order, which may well not be the real one, and another order would have others.", "The couplings are from the energies of collinear orders, with the relaxed crystal held. 10 runs were made, in cells of up to 28 atoms. The k-meshes have 16 to 18 points.", "The Curie–Weiss temperature is much rougher than an ordering temperature, and can have the wrong sign where couplings compete.", "A coupling's neighbours are the number of such pairs that an atom of its first site has, on average.", "With the same couplings, quantum spins S would have mean-field and Curie–Weiss temperatures (S + 1)/S times as large as these classical ones.", "For Cr, Mn, Fe and Ni, r²SCAN's couplings are about 1.2 to 2.2 times too strong (judging by Alaei et al., arXiv:2504.15764). Classical spins order too low, which partly hides that in the temperature.", "The remaining notes are on the crystal's structure and ground state.", "r²SCAN can choose the wrong magnetic order, or give one to a crystal that really has none."], "caution": "Some of these results are doubtful; see the notes after them.", "values": {"neel_temperature_K": 6.7, "mean_field_temperature_K": 14, "curie_weiss_temperature_K": -16, "model_keeps_the_order": null, "magnon_bandwidth_meV": null, "mean_spins_with_what_they_induce_μB": {"Mn": 5.0}, "chief_couplings": [{"pair": "Mn–Mn", "distance_Å": 6.74, "neighbours": 4, "spins": "half opposed", "J_meV": -0.14}, {"pair": "Mn–Mn", "distance_Å": 7.97, "neighbours": 2, "spins": "opposed", "J_meV": -0.94}, {"pair": "Mn–Mn", "distance_Å": 7.97, "neighbours": 2, "spins": "opposed", "J_meV": -0.85}]}, "structure": {"cell": {"a": 7.966, "b": 10.873, "c": 7.969, "beta": 89.98}, "sites": [["Zn", "2a", 0, 0, 0], ["Mn", "2b", 0, 0.5009, 0.5], ["Al", "2a", 0, 0.5012, 0], ["Al", "2b", 0, 0.9996, 0.5], ["Al", "4c", 0.2494, 0.7504, 0.247], ["Se", "4c", 0.0031, 0.1305, 0.2554], ["Se", "4c", 0.0057, 0.6341, 0.7608], ["Se", "4c", 0.2402, 0.8665, 0.5027], ["Se", "4c", 0.2437, 0.3704, 0.0057]], "relaxed_in": "r²SCAN", "starting_structure": "a guess, made by putting other elements into another crystal's structure, and relaxing or resizing it with learned potentials"}, "ground_state": {"method": "r²SCAN", "program": "dft", "energy_above_hull_meV_per_atom": 1, "magnetic_order": "antiferromagnetic"}, "notes_on_the_results": {"notes": ["They are fitted to E = −Σ J e·e over pairs of unit vectors, so a positive J favours parallel spins. There are 3 couplings, out to 8.0 Å, which take in those of longer bonds. The fit misses the energies by 0.21 meV per spin, where those energies span 4.0 meV per spin. So large a misfit could hide weak couplings that matter, so the results are rough.", "All of one atom's couplings add up to: Mn +3.60 meV. In such a sum each counts as positive where it favours this order. In the model, parallel spins lie 3.9 meV per spin above this order, with the structure held.", "Cooled in UppASD, the model ends in a spiral or canted state, 0.01 meV per spin below this order. That gain is 0.6% of the cooled state's energy. In that state the Mn–Mn pairs at 6.74 Å that are parallel in this order have a mean cosine of 0.00, and the Mn–Mn pairs at 6.74 Å that are opposed in this order have a mean cosine of −0.12. The gain is under twice what the fit misses its own energies by, so it doesn't show which state is really lower.", "In a classical Monte Carlo (UppASD) the cooled state orders at 6.7 K, against 14 K in mean field. That state isn't the collinear order that was calculated, but is nearly level with it and has no net moment either, so its temperatures are taken for the crystal's. In one direction its order has next to no stiffness, since its layers or chains are hardly coupled or since couplings cancel, and a lone layer or chain of such spins never quite orders. So the Monte Carlo's figure is only an estimate: the temperature at which the order spreads across the finite sample that was simulated, or across one of its layers. Whether and where the real crystal orders would depend on its anisotropy and on quantum fluctuations, which are left out.", "The remaining notes are on the crystal's structure and ground state.", "Without a U, the gap in r²SCAN of a compound with moments on an open d shell can be several times too narrow."]}, "run_times": {"this_property": ["r²SCAN single point, 10 runs (28 atoms, spin-polarised): from 13 s (16 k-points) to 26 s (18 k-points) on 16 vCPUs, summing to 3.2 min.", "UppASD, classical Heisenberg Monte Carlo temperature scan with the model's ground state and spin waves (2 spins and 8 couplings per cell, supercells of some thousands of spins): 2.2 min on 16 vCPUs (AMD EPYC).", "Together these used 86 vCPU-minutes."]}}